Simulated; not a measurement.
{"formula": "FeInUS3", "space_group": "Cmcm", "property": "plasma frequency and Fermi velocity", "method": {"name": "r²SCAN", "program": "The DFT code and BoltzTraP2 26.3.1", "known_error": "In our tests on 28 metals, its plasma frequencies missed the measured ones by 13% in the median and were mostly too high, most of all in the magnets Fe and FeSn, at 1.7 and 2.6 times the measured."}, "notes": ["BoltzTraP2 interpolated the bands from 339 irreducible k-points. The sums over the Fermi surface are at 300 K, without spin–orbit coupling. The plasma frequency is Drude's, unscreened. All electrons are taken to have one mean free path λ, which isn't calculated. Correlations that make electrons heavier are left out.", "In reality an actinide's 5f bands are much changed by spin–orbit coupling and by correlation, which are left out, so these figures are only a rough guide wherever those bands reach the Fermi level.", "These are the figures of the magnetic order that is given, and can change much with that order.", "The remaining notes are on the crystal's structure and ground state.", "A partly filled 5f shell has several states in r²SCAN, and a calculation can end in one that is up to 0.1 eV per atom above the lowest, with another gap and another ranking of the magnetic orders. In our tests, r²SCAN's volumes for metals with moments on uranium ran from 4% too small to 7% too large.", "DFT can miss strong correlation in the 5f bands of uranium, so the real states at the Fermi level may be quite different.", "Without a U, r²SCAN can turn an insulating sulfide or selenide with moments into a metal, as r²SCAN did GaV₄S₈ in our tests, though most such metals had no gap in HSE06 either.", "r²SCAN can give a metal moments that are too large, or that the real one lacks, and can choose the wrong order.", "r²SCAN puts the magnetic metals Cr, Fe and Co too low in energy beside many of their compounds, so this crystal's energy above the hull may be too high."], "caution": "The crystal's structure or ground state is in some doubt; see the notes after the results.", "values": {"plasma_frequency_eV": 1.8, "rms_fermi_velocity_1e5_m_per_s": 2.6, "resistivity_times_mean_free_path_1e-16_ohm_m2": 43.2, "lowest_plasma_frequency_eV": 0.46, "highest_plasma_frequency_eV": 2.64, "resistivity_times_mean_free_path_along_best_axis_1e-16_ohm_m2": 20.5, "resistivity_times_mean_free_path_along_worst_axis_1e-16_ohm_m2": 457, "spin_polarisation_of_current_percent": -100}, "structure": {"cell": {"a": 3.852, "b": 14.446, "c": 10.347}, "sites": [["Fe", "4c", 0, 0.468, 0.25], ["In", "4c", 0, 0.7552, 0.25], ["U", "4a", 0, 0, 0], ["S", "4c", 0, 0.0619, 0.25], ["S", "8f", 0, 0.3751, 0.0692]], "relaxed_in": "r²SCAN", "starting_structure": "a calculated one from the Alexandria database"}, "ground_state": {"method": "r²SCAN", "program": "dft", "energy_above_hull_meV_per_atom": 93, "magnetic_order": "ferrimagnetic", "kind_of_order_is_decided_in_this_method": false}, "notes_on_the_results": {"notes": ["The plasma frequency is 2.64 eV along a, 1.58 along c and 0.46 along b, with a root mean square of 1.80.", "The resistivity times λ is 20.5 × 10⁻¹⁶ Ω m² along a, 54.3 along c and 457 along b, with a harmonic mean of 43.2.", "The mean plasma frequency is 0.00 eV for the majority spin and 1.80 eV for the minority spin, which add in squares. In these sums the two spins have 0.00 and 0.44 states per eV and atom. With one relaxation time, the current's spin polarisation is 100%, in favour of the minority spin.", "The remaining notes are on the crystal's structure and ground state.", "The ground state's moments on uranium are the spins alone, without the orbital moments that spin–orbit coupling brings. The real moments on uranium, and their order, may be quite different, and in many such metals they vanish.", "The magnetic order is undecided, since the lowest states are too close to rank with confidence.", "Its orders lie further apart than couplings of spins could put them, mostly by their fillings of the 5f orbitals, so the order is in doubt."]}, "run_times": {"this_property": ["r²SCAN single point with band energies, 5 runs (12 atoms, 320 k-points, spin-polarised): from 50 s (bands at 320 k-points) to 4.0 min (bands at 339 k-points) on 16 vCPUs, summing to 9.6 min.", "BoltzTraP2, band interpolation and Boltzmann transport, 3 runs (12 atoms, 8 bands): from 3 s (66 irreducible k-points) to 3 s (339 irreducible k-points) on 4 vCPUs (Intel Xeon), summing to 9 s.", "Together these used 2.6 vCPU-hours."]}}